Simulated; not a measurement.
{"formula": "YAu4Si2", "space_group": "Cmmm", "property": "orbital make-up of the electronic states", "method": {"name": "r²SCAN, with Löwdin's projections of the states", "program": "our DFT code", "known_error": "In our tests on 61 crystals, our DFT code and VASP agreed within 0.05 eV on a centre and 1 point on a share nine times in ten, but another choice of orbitals often changes a share by 10 to 60% of itself, and typically moves a centre by 0.1 eV, or by 0.3 for an early metal's d and 0.7 for a metal's p."}, "notes": ["Our DFT code projects the states on free atoms' orbitals, made orthogonal by Löwdin's method, and our own script averages over energy, so counts and shares are approximate.", "A shell's centre is the mean energy of the middle 80% of its filled states, over all its element's atoms, and its marks are the means around their 10% and 90% points. Its count includes its share of the bonds, so a formally empty shell has one too.", "Energies are from the Fermi level, and states are counted down to −12 eV, or −17 for Y 4d and Si 3p. A shell may have gaps between its marks, so its centre is a mean and needn't be a level. Weight in a distant band can pull a mark far out, and the centre too.", "Densities of states are of both spins, and are converged to about 5%, except beside narrow peaks and in dips. Those at the Fermi level are averaged over about 0.1 eV, so beside a steep edge they take in its tail.", "The rest of the states lies in shells that aren't named, such as most elements' outer s, or in no orbital, as between the atoms. Most metals' empty p shells aren't projected on, so their neighbours' counts and shares take in part of that weight.", "The d shell of Y is wide enough to take in part of the neighbours' states, so its weight in the filled states and at the Fermi level can be too high.", "These states are calculated without spin–orbit coupling, which would split Au 5d."], "structure": {"cell": {"a": 4.319, "b": 13.705, "c": 4.311}, "sites": [["Y", "2a", 0, 0, 0], ["Au", "4i", 0, 0.3272, 0], ["Au", "4j", 0, 0.1714, 0.5], ["Si", "4j", 0, 0.4154, 0.5]], "relaxed_in": "r²SCAN", "starting_structure": "a calculated one, made by putting other elements into a structure from the Materials Project or the Crystallography Open Database and relaxing it with the learned potential PET-OMat"}, "values": {"filled_shells": {"Y 4d": {"electrons_per_atom": 2.1, "centre_eV": -3.15, "lower_mark_eV": -8.1, "upper_mark_eV": -0.5}, "Au 5d": {"electrons_per_atom": 9.6, "centre_eV": -5.26, "lower_mark_eV": -7.0, "upper_mark_eV": -3.4}, "Si 3p": {"electrons_per_atom": 3.1, "centre_eV": -4.56, "lower_mark_eV": -8.0, "upper_mark_eV": -1.0}}, "states_at_the_fermi_level_per_eV_per_atom": 0.28, "mean_states_per_eV_per_atom_in_ranges_from_the_fermi_level": {"−1.5 to 0 eV": 0.35, "−0.3 to 0 eV": 0.28, "0 to 0.3 eV": 0.27, "0 to 1.5 eV": 0.26}, "shares_at_the_fermi_level_percent": {"Si 3p": 25, "Y 4d": 21, "Au 5d": 16, "the rest": 39}, "states_at_the_fermi_level_per_eV_per_atom_of_its_element": {"Y 4d": 0.4, "Au 5d": 0.077, "Si 3p": 0.24}}, "ground_state": {"method": "r²SCAN", "program": "our DFT code", "energy_above_hull_meV_per_atom": 0, "magnetic_order": "none"}, "notes_on_the_results": {"notes": ["Within 1.5 eV of the Fermi level the density of states, per eV and atom and averaged over about 0.1 eV, is highest (0.42) at −1.20 eV. Within 1.5 eV of the Fermi level it is lowest (0.22) at +1.40 eV."]}, "run_times": {"this_property": ["Our DFT code, r²SCAN single point with density of states (7 atoms, 648 k-points, 3,840-point k-mesh for the density of states): 23 s on 16 vCPUs (AMD EPYC)."]}}